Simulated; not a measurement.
{"subject": "A step of wet etching: the Si–Si bond of Si(OH)₂–Si on an edge of a ten-atom cage cut from silicon and capped with H, as on a (100) face, attacked in water by HO₂⁻, as an oxidant, with 3 further water molecules", "context": "The cluster is a free molecule that stands for one site of silicon, with no lattice to hold it. The etchant is met in the SC-1 clean. Clusters and etchants are crossed systematically, so this needn't be a workable etch, and one step's rate isn't a film's etch rate.", "cluster_smiles": "O[Si:1]1(O)[SiH]2[SiH2][SiH]3[SiH2][SiH]([SiH2]2)[SiH2][SiH:2]1[SiH2]3", "etchant_smiles": "[O-:3][OH:4]", "numbered_atoms": "1 is the centre, 2 leaves it, and 3 or an atom like it attacks, and parts from 4. Protons on N, O, S and halogens are free to move, so the names are of the starting forms.", "total_charge": -1, "method": {"search": "A learned potential (OrbMol-v2), with a correction for the solvent that we fitted to DFT, searched at random for the complexes, intermediates and saddles, with protons passing directly or by way of the other molecules. It kept only paths on which the named etchant breaks the named bond, though a water may bind the centre too, and which leave the cluster's other bonds whole. So an attack by another of the molecules, on another bond or on a capping group may be faster. Most of that search ran on a quicker network that we taught to copy the potential, which then refined the lowest. All structures are closed shells, so no path by way of radicals, or of the solid's own electrons and holes, was searched.", "structures_and_vibrations": "B3LYP-D4 in PySCF, in a C-PCM continuum of water with SMD's radii (but at least 2 Å for metals), then converged the lowest candidates, followed each saddle downhill to both its ends by relaxations in short steps, and gave the vibrations, by differences of its forces. Its basis is def2-SVP on H to F, and def2-TZVP on heavier atoms without the main groups' f functions, with diffuse functions on N, chalcogens and halogens. Every structure, vibration and energy here is from DFT or beyond. ", "energies": "Final energies are single points by PySCF, in the def2-TZVPD basis with density fitting, in SMD's continuum of water at 25 °C, with SMD18's radii for Br and I and at least 2 Å for each metal. Elements past Kr have def2's scalar-relativistic core potentials, and there is no other relativity, no spin–orbit coupling and no counterpoise correction. The second continuum is C-PCM, with 1.2 times the van der Waals radii (1.32 Å for H, and at least 2.4 Å for metals) and no surface tensions. The values in a vacuum are on the same structures. There most ions with two or more negative charges don't bind their last electrons, which only the basis holds in. CCSD(T) is a composite estimate of its basis limit in a vacuum, with ωB97M-V's solvation energy added: Hartree–Fock in quadruple zeta, MP2's correlation extrapolated from triple and quadruple zeta (both by PySCF), and Psi4's DLPNO-CCSD(T) less its local MP2 in triple zeta, with its normal cut-offs, but for a tight one on pairs and looser ones on triples. The bases are jun-cc-pV(n+d)Z for H, B to F and Al to Cl, cc-pwCVnZ for the d block, and aug-cc-pwCVnZ less its highest diffuse shell for the heavier p block, with core potentials from Cu on. The d block's outer cores and the heavier p block's d shells are correlated, and other cores are frozen. On 14 small reactions of ours, the local approximation was 0.014 eV (0.6% of their mean size) from canonical CCSD(T) on average, and at most 0.04 eV (3%), and bound every complex a little too weakly.", "charges_and_bond_orders": "Charges, Wiberg's bond orders (both in intrinsic atomic orbitals) and frontier levels are ωB97M-V's in SMD. Atoms are numbered by their lines in that point's own structure, and angles are in degrees.", "free_energies": "A free energy adds to each method's energy the zero-point and thermal terms of a rigid rotor and harmonic oscillator, with Grimme's free-rotor entropy for soft modes, at 1 mol/L. Each state is the lowest arrangement that was found for it, with no symmetry number or entropy of conformers, so values are for one bond. Changes of conformer and of hydrogen bonds, the moves of protons away from an intermediate's centre or within the reactants' and products' complexes, and a metal's uptake of water are all taken to be fast.", "barriers_and_rates": "The barrier is the largest rise in free energy along the path, from the separate reactants, their complex, or any intermediate that is reached before that rise's top. B3LYP-D4, with estimated thermal terms, judges which minima off the path are so reached. But where such a minimum seemed deep enough to raise the barrier, and its way in lay within about 30 kJ/mol of that top, ωB97M-V at 25 °C settles it for all methods. Every method's barrier is along the path that is lowest by ωB97M-V, which needn't be its own lowest. Rates are Eyring's, with no tunnelling or recrossing. The continuum is that of pure water at 25 °C at every temperature, which is a rough stand-in for a hot or concentrated bath, and its own entropy is counted in the energy. Bringing molecules together costs a gas's entropy here, so a barrier from the separate reactants probably grows too fast with temperature, by roughly 15 kJ/mol in 100 K, and these rates give no reliable activation energy."}, "known_errors": "These calculations missed their check against measurements, in every method. On 31 measured rates of molecules in water, ωB97M-V's barriers are 13 kJ/mol (17%) off on average, which is over a hundredfold in rate. It orders 49 of 53 clearly different pairs of molecules' rates rightly, but its differences are about as far off as the measured ones are large. Against 19 etch rates of Si, Ge and their compounds, each taken as one site's barrier, it's 27 kJ/mol (30%) off, and orders only 16 of 21 clear pairs rightly, so it doesn't predict selectivities. Its 22 activation energies are 30 kJ/mol (51%) too low on average. No molecule tested an oxidation, fluoride's attack on Si, or any bond of Si or Ge but Si–O, and nothing tested HfO₂, ZrO₂, a low-k film or any III–V compound but AlN. For Si–Si and Si–H bonds, ωB97M-V's barriers are 4 kJ/mol (5%) off on average against five etch rates of silicon, in baths with no oxidant. In our oxidations by peroxides, ωB97M-V is on average 14 kJ/mol (about 12% of the barrier) above CCSD(T) at 100 highest saddles whose O–O is over 1.7 Å, by up to 49, but on average level with it at 292 shorter ones. So a barrier with a long O–O is probably too high, and its choice between two mechanisms with unlike O–O lengths is unreliable. The products' complex is the lowest oxidised form that was found, which may lie further steps beyond the last saddle. In our own tests, three new searches in place of the one, with an earlier and less thorough way of following them up, moved 102 barriers by 4 kJ/mol (6%) on average, 13 of them by over 10, and by at most 26. Converging and vibrating the structures again in a triple-zeta basis on every atom moved 21 smaller cases' barriers by 1.2 kJ/mol (1.4%) on average, and by at most 4. The forces leave out the grid's response. Adding it, on a finer grid, moved 34 structures' free energies by 0.3 kJ/mol on average (0.4% of a typical barrier), and by at most 3.", "separate_reactants": {"about": "The zero of every level is the cluster alone at 1 mol/L, and the etchant together with its waters at 1 mol/L, each in the continuum. The etchant's waters are arranged as in a further search, for forms with fewer hydrogen bonds, whose softer vibrations lower the free energy. ", "cluster": {"centre": "Si2", "centre's_charge": 1.12, "centre's_neighbours": [{"atoms": "Si2–Si11", "group": "SiH(Si)(Si), which leaves", "length_ang": 2.355, "bond_order": 0.9, "charge": -0.06}, {"atoms": "Si2–O1", "group": "OH", "length_ang": 1.664, "bond_order": 0.76, "charge": -0.9, "hydrogen_bonds_accepted": 0, "angle_from_the_leaving_atom": 111}, {"atoms": "Si2–O3", "group": "OH", "length_ang": 1.664, "bond_order": 0.76, "charge": -0.9, "hydrogen_bonds_accepted": 0, "angle_from_the_leaving_atom": 110}, {"atoms": "Si2–Si4", "group": "SiH(Si)(Si)", "length_ang": 2.343, "bond_order": 0.94, "charge": -0.01, "angle_from_the_leaving_atom": 112}], "highest_filled_eV": -8.979, "lowest_empty_eV": 0.361}, "etchant_with_its_waters": {"molecules": "HO₂⁻ + 3 H₂O", "highest_filled_eV": -8.871, "imaginary_modes_counted_as_real_per_cm": ["54i"]}}, "mechanism": "oxidation in several steps", "lowest_path_found": [{"point": "the reactants' complex", "molecules": "Si₁₀H₁₅O₂⁻ + H₂O₂ + 3 H₂O", "free_energy_at_25_C_kJ_per_mol": {"ωB97M-V": -4.5, "PBE0-D3(BJ)": -9.5, "r²SCAN-D4": -13.2, "LC-ωPBE-D3(BJ)": 0.3, "ωB97M-V in C-PCM": -9.5}, "energy_without_thermal_terms_by_ωB97M-V_kJ_per_mol": -88.2, "centre": "Si2", "centre's_charge": 1.15, "centre's_neighbours": [{"atoms": "Si2–Si11", "group": "SiH(Si)(Si), which leaves", "length_ang": 2.373, "bond_order": 0.86, "charge": -0.08}, {"atoms": "Si2–O1", "group": "O", "length_ang": 1.611, "bond_order": 0.92, "charge": -1.01, "hydrogen_bonds_accepted": 3, "angle_from_the_leaving_atom": 111}, {"atoms": "Si2–O3", "group": "OH", "length_ang": 1.675, "bond_order": 0.72, "charge": -0.93, "hydrogen_bonds_accepted": 0, "angle_from_the_leaving_atom": 108}, {"atoms": "Si2–Si4", "group": "SiH(Si)(Si)", "length_ang": 2.365, "bond_order": 0.88, "charge": -0.05, "angle_from_the_leaving_atom": 109}]}, {"point": "saddle 1", "what": "Between the two ends of its descents, Si2–O13 forms.", "unstable_mode_per_cm": "152i", "that_mode_mostly_changes": ["Si2–O13"], "free_energy_at_25_C_kJ_per_mol": {"ωB97M-V": 28.3, "PBE0-D3(BJ)": 32.3, "r²SCAN-D4": 22.6, "LC-ωPBE-D3(BJ)": 38.7, "ωB97M-V in C-PCM": 25.8}, "energy_without_thermal_terms_by_ωB97M-V_kJ_per_mol": -52.9, "centre": "Si2", "centre's_charge": 1.17, "centre's_neighbours": [{"atoms": "Si2–Si11", "group": "SiH(Si)(Si), which leaves", "length_ang": 2.392, "bond_order": 0.83, "charge": -0.06}, {"atoms": "Si2–O1", "group": "OH", "length_ang": 1.663, "bond_order": 0.74, "charge": -0.92, "hydrogen_bonds_accepted": 1, "angle_from_the_leaving_atom": 100}, {"atoms": "Si2–O3", "group": "OH", "length_ang": 1.672, "bond_order": 0.74, "charge": -0.9, "hydrogen_bonds_accepted": 0, "angle_from_the_leaving_atom": 95}, {"atoms": "Si2–Si4", "group": "SiH(Si)(Si)", "length_ang": 2.358, "bond_order": 0.88, "charge": -0.05, "angle_from_the_leaving_atom": 105}, {"atoms": "Si2–O13", "group": "O(O)", "length_ang": 2.376, "bond_order": 0.18, "charge": -0.54, "hydrogen_bonds_accepted": 2, "angle_from_the_leaving_atom": 176}]}, {"point": "intermediate 1", "what": "an adduct", "molecules": "Si₁₀H₁₇O₄⁻ + 3 H₂O", "free_energy_at_25_C_kJ_per_mol": {"ωB97M-V": 8.9, "PBE0-D3(BJ)": 19.8, "r²SCAN-D4": 8.2, "LC-ωPBE-D3(BJ)": 23.8, "ωB97M-V in C-PCM": 0.9}, "energy_without_thermal_terms_by_ωB97M-V_kJ_per_mol": -82.5, "centre": "Si2", "centre's_charge": 1.16, "centre's_neighbours": [{"atoms": "Si2–Si11", "group": "SiH(Si)(Si), which leaves", "length_ang": 2.4, "bond_order": 0.82, "charge": -0.04}, {"atoms": "Si2–O1", "group": "OH", "length_ang": 1.761, "bond_order": 0.57, "charge": -0.9, "hydrogen_bonds_accepted": 1, "angle_from_the_leaving_atom": 89}, {"atoms": "Si2–O3", "group": "OH", "length_ang": 1.714, "bond_order": 0.67, "charge": -0.88, "hydrogen_bonds_accepted": 1, "angle_from_the_leaving_atom": 137}, {"atoms": "Si2–Si4", "group": "SiH(Si)(Si)", "length_ang": 2.363, "bond_order": 0.87, "charge": -0.04, "angle_from_the_leaving_atom": 110}, {"atoms": "Si2–O13", "group": "O(O)", "length_ang": 1.871, "bond_order": 0.48, "charge": -0.53, "hydrogen_bonds_accepted": 1, "angle_from_the_leaving_atom": 80}]}, {"point": "saddle 2", "what": "Between the two ends of its descents, Si11–O13 forms, Si2–Si11 breaks, O13–O14 breaks and H18 moves from O1 to O14.", "unstable_mode_per_cm": "258i", "that_mode_mostly_changes": ["O13–O14", "Si11–O13"], "free_energy_at_25_C_kJ_per_mol": {"ωB97M-V": 20.3, "PBE0-D3(BJ)": 16.1, "r²SCAN-D4": -10.7, "LC-ωPBE-D3(BJ)": 49.2, "ωB97M-V in C-PCM": 6.7}, "energy_without_thermal_terms_by_ωB97M-V_kJ_per_mol": -62.7, "centre": "Si2", "centre's_charge": 1.31, "centre's_neighbours": [{"atoms": "Si2–Si11", "group": "SiH(Si)(Si), which leaves", "length_ang": 2.569, "bond_order": 0.58, "charge": -0.1}, {"atoms": "Si2–O1", "group": "OH", "length_ang": 1.725, "bond_order": 0.59, "charge": -0.91, "hydrogen_bonds_accepted": 1, "angle_from_the_leaving_atom": 163}, {"atoms": "Si2–O3", "group": "OH", "length_ang": 1.703, "bond_order": 0.66, "charge": -0.87, "hydrogen_bonds_accepted": 1, "angle_from_the_leaving_atom": 92}, {"atoms": "Si2–Si4", "group": "SiH(Si)(Si)", "length_ang": 2.368, "bond_order": 0.84, "charge": -0.07, "angle_from_the_leaving_atom": 97}, {"atoms": "Si2–O13", "group": "O(O)", "length_ang": 1.724, "bond_order": 0.66, "charge": -0.57, "hydrogen_bonds_accepted": 0, "angle_from_the_leaving_atom": 69}], "other_changing_bonds": [{"atoms": "Si11–O13", "length_ang": 2.522, "bond_order": 0.13}, {"atoms": "O13–O14", "length_ang": 1.578, "bond_order": 0.85}]}, {"point": "the products' complex", "molecules": "Si₁₀H₁₅O₃⁻ + 4 H₂O", "free_energy_at_25_C_kJ_per_mol": {"ωB97M-V": -521.8, "PBE0-D3(BJ)": -500.6, "r²SCAN-D4": -517.0, "LC-ωPBE-D3(BJ)": -507.6, "ωB97M-V in C-PCM": -526.1}, "energy_without_thermal_terms_by_ωB97M-V_kJ_per_mol": -596.0, "centre": "Si2", "centre's_charge": 1.54, "centre's_neighbours": [{"atoms": "Si2–Si11", "group": "SiH(O)(Si)(Si), which leaves", "length_ang": 3.229, "bond_order": 0, "charge": 0.72}, {"atoms": "Si2–O1", "group": "OH", "length_ang": 1.655, "bond_order": 0.75, "charge": -0.94, "hydrogen_bonds_accepted": 0}, {"atoms": "Si2–O3", "group": "O", "length_ang": 1.597, "bond_order": 0.93, "charge": -1.03, "hydrogen_bonds_accepted": 3}, {"atoms": "Si2–Si4", "group": "SiH(Si)(Si)", "length_ang": 2.35, "bond_order": 0.85, "charge": -0.09}, {"atoms": "Si2–O13", "group": "O(Si)", "length_ang": 1.656, "bond_order": 0.67, "charge": -1.01, "hydrogen_bonds_accepted": 0}], "imaginary_modes_counted_as_real_per_cm": ["16i"]}], "barrier": {"at_25_C_kJ_per_mol": {"ωB97M-V": 32.8, "PBE0-D3(BJ)": 41.8, "r²SCAN-D4": 35.8, "LC-ωPBE-D3(BJ)": 49.2, "ωB97M-V in C-PCM": 35.3}, "range_over_the_methods_kJ_per_mol": 16.4, "that_range_as_percent_of_ωB97M-V's_barrier": 50, "by_ωB97M-V_it_runs": "from the reactants' complex to saddle 1", "its_parts_by_ωB97M-V_kJ_per_mol": {"energy_in_a_vacuum": 30.4, "the_continuum": 4.8, "zero_point_energy": -4.3, "thermal_enthalpy": -0.9, "minus_T_times_entropy": 2.7}, "the_same_rise_by_the_structures'_B3LYP-D4_kJ_per_mol": 48.9}, "rates": [{"celsius": 25, "barrier_by_ωB97M-V_kJ_per_mol": 32.8, "log10_of_the_rate_per_second_with_1_mol_per_L_of_etchant": {"ωB97M-V": 7.0, "PBE0-D3(BJ)": 5.5, "r²SCAN-D4": 6.5, "LC-ωPBE-D3(BJ)": 4.2, "ωB97M-V in C-PCM": 6.6}, "log10_of_the_dilute_rate_constant_from_the_separate_reactants_by_ωB97M-V_L_per_mol_s": 7.8}, {"celsius": 80, "barrier_by_ωB97M-V_kJ_per_mol": 41.2, "log10_of_the_rate_per_second_with_1_mol_per_L_of_etchant": {"ωB97M-V": 6.8, "PBE0-D3(BJ)": 6.2, "r²SCAN-D4": 7.5, "LC-ωPBE-D3(BJ)": 3.7, "ωB97M-V in C-PCM": 7.2}}], "net_reaction": {"about": "That bond's reaction with the neutral reagent, between separate molecules in the continuum with no explicit water, each at 1 mol/L but for water, which is pure. The path's own products may differ from these, as by taking up water. Against eight measured equilibria, ωB97M-V's net reactions are 28 kJ/mol (109%) too favourable for the four in which HF replaces a borate's OH, and 6 (47%) off on average for the rest.", "smiles": "OO + O[Si]1(O)[SiH]2[SiH2][SiH]3[SiH2][SiH]([SiH2]2)[SiH2][SiH]1[SiH2]3 >> O + O[Si]1(O)O[SiH]2[SiH2][SiH]3[SiH2][SiH]([SiH2]2)[SiH2][SiH]1[SiH2]3", "free_energy_at_25_C_kJ_per_mol": {"ωB97M-V": -515.2, "PBE0-D3(BJ)": -491.2, "r²SCAN-D4": -507.7, "LC-ωPBE-D3(BJ)": -504.3, "CCSD(T)": -522.5, "ωB97M-V in C-PCM": -516.9}, "energy_without_thermal_terms_by_ωB97M-V_kJ_per_mol": -531.0}, "starts_in_the_search": 8953, "series": ["A bond on an edge of a ten-atom cage cut from silicon and capped with H, as on a (100) face, in which what changes is the centre's groups", "Si–Si bonds of a centre with OH in cages cut from silicon, in which what changes is the site", "M(OH)₂–M′ in a ten-atom cage, as on a (100) face, in which what changes is the elements", "Si(OH)₂–Si on an edge of a ten-atom cage cut from silicon and capped with H, as on a (100) face with each etchant"], "structures_ang": {"the separate cluster": ["O 3.555 0.359 -0.351", "Si 2.045 0.842 -0.855", "O 2.138 2.064 -1.981", "Si 0.986 1.760 1.022", "Si -1.147 2.486 0.368", "Si -2.376 0.683 -0.498", "Si -2.572 -0.973 1.155", "Si -0.442 -1.725 1.794", "Si 0.789 0.082 2.650", "Si 0.649 -2.627 -0.079", "Si 0.848 -0.983 -1.741", "Si -1.282 -0.225 -2.367", "H 4.084 -0.214 -0.927", "H 2.368 1.843 -2.897", "H 1.786 2.905 1.550", "H -1.023 3.558 -0.659", "H -1.868 3.056 1.539", "H -3.735 1.155 -0.897", "H -3.371 -2.116 0.630", "H -3.288 -0.421 2.339", "H -0.577 -2.775 2.846", "H 0.098 0.624 3.853", "H 2.142 -0.377 3.068", "H -0.129 -3.788 -0.594", "H 2.000 -3.118 0.308", "H 1.570 -1.532 -2.928", "H -2.090 -1.351 -2.914", "H -1.156 0.807 -3.433"], "the reactants' complex": ["O 0.651 -2.194 0.040", "Si -0.028 -0.960 0.822", "O -0.928 -1.496 2.129", "Si 1.567 0.541 1.715", "Si 2.800 1.477 -0.049", "Si 1.380 2.638 -1.514", "Si 0.322 4.361 -0.323", "Si -0.925 3.456 1.447", "Si 0.516 2.285 2.881", "Si -2.533 1.989 0.572", "Si -1.485 0.252 -0.606", "Si -0.259 1.193 -2.370", "O -0.289 -4.486 0.879", "O -1.623 -4.041 1.213", "O -2.597 -3.786 -1.263", "O 3.280 -2.600 0.008", "O -0.237 -2.957 -2.317", "H 0.149 -3.625 0.564", "H -1.347 -2.370 1.953", "H 2.506 -0.166 2.638", "H 3.517 0.406 -0.800", "H 3.834 2.417 0.470", "H 2.179 3.224 -2.630", "H 1.342 5.310 0.207", "H -0.576 5.128 -1.233", "H -1.595 4.560 2.197", "H -0.262 1.737 4.028", "H 1.526 3.228 3.440", "H -3.459 2.753 -0.312", "H -3.349 1.430 1.688", "H -2.542 -0.638 -1.175", "H 0.394 0.113 -3.166", "H -1.138 1.956 -3.302", "H -2.062 -3.977 0.313", "H -1.781 -3.481 -1.741", "H -2.823 -4.639 -1.665", "H 3.664 -1.799 -0.378", "H 2.296 -2.424 0.021", "H -0.229 -2.205 -2.928", "H 0.143 -2.608 -1.453"], "saddle 1": ["O 2.064 0.816 -1.615", "Si 1.049 -0.372 -1.046", "O 1.351 -1.882 -1.696", "Si 0.263 -0.239 1.174", "Si -0.723 1.843 1.631", "Si -2.575 2.230 0.249", "Si -4.161 0.543 0.634", "Si -3.240 -1.554 0.124", "Si -1.364 -1.903 1.487", "Si -2.562 -1.551 -2.120", "Si -0.875 0.054 -2.401", "Si -1.849 2.145 -1.978", "O 2.970 -0.961 0.222", "O 4.096 -1.036 -0.710", "O 3.936 0.805 1.861", "O 3.049 2.650 0.099", "O 2.672 -3.407 1.227", "H 2.431 1.479 -0.970", "H 2.123 -2.319 -1.301", "H 1.302 -0.462 2.218", "H 0.274 2.936 1.440", "H -1.145 1.884 3.060", "H -3.174 3.561 0.565", "H -5.368 0.781 -0.209", "H -4.598 0.579 2.058", "H -4.256 -2.619 0.376", "H -1.790 -1.926 2.916", "H -0.766 -3.238 1.189", "H -2.058 -2.908 -2.480", "H -3.746 -1.282 -2.987", "H -0.488 0.041 -3.849", "H -3.003 2.405 -2.886", "H -0.862 3.241 -2.202", "H 3.873 -0.318 -1.334", "H 3.532 0.077 1.277", "H 3.419 0.786 2.679", "H 2.302 3.133 0.484", "H 3.381 2.064 0.831", "H 1.725 -3.587 1.129", "H 2.792 -2.485 0.853"], "intermediate 1": ["O -0.226 -2.209 1.102", "Si -0.142 -0.466 1.334", "O -0.031 -0.686 3.030", "Si -2.308 0.149 0.618", "Si -3.020 -1.341 -1.046", "Si -1.517 -1.312 -2.849", "Si -1.523 0.858 -3.745", "Si -0.768 2.384 -2.128", "Si -2.246 2.303 -0.307", "Si 1.416 1.768 -1.524", "Si 1.383 -0.347 -0.515", "Si 0.676 -1.831 -2.189", "O 0.486 1.285 1.532", "O -0.044 2.009 2.701", "O 3.107 1.335 2.370", "O 2.698 -1.224 3.489", "O 2.277 -3.343 1.626", "H -0.780 -2.662 1.757", "H -0.099 0.165 3.497", "H -3.326 0.136 1.716", "H -4.372 -0.980 -1.566", "H -3.125 -2.723 -0.497", "H -1.973 -2.271 -3.901", "H -2.900 1.220 -4.189", "H -0.642 0.918 -4.947", "H -0.775 3.757 -2.715", "H -3.592 2.756 -0.765", "H -1.806 3.287 0.729", "H 2.225 1.755 -2.781", "H 2.018 2.808 -0.645", "H 2.786 -0.703 -0.147", "H 1.542 -1.723 -3.401", "H 0.745 -3.250 -1.741", "H -0.718 2.586 2.298", "H 3.689 1.406 1.598", "H 2.189 1.360 2.001", "H 3.008 -0.376 3.099", "H 1.720 -1.121 3.466", "H 1.381 -3.018 1.378", "H 2.587 -2.658 2.255"], "saddle 2": ["O 1.824 2.017 0.674", "Si 0.919 0.660 0.113", "O 2.252 -0.385 0.294", "Si -0.605 0.624 1.925", "Si -0.875 -1.475 2.941", "Si -1.897 -3.012 1.498", "Si -4.023 -2.188 0.944", "Si -3.808 -0.128 -0.158", "Si -2.727 1.389 1.266", "Si -2.487 -0.452 -2.067", "Si -0.316 -1.016 -1.393", "Si -0.558 -3.151 -0.419", "O 0.474 1.379 -1.389", "O 0.903 2.879 -1.626", "O 4.493 2.233 1.084", "O 4.431 0.591 -1.170", "O 3.204 2.262 -2.956", "H 1.644 2.773 0.078", "H 2.086 -1.324 0.126", "H -0.169 1.544 3.025", "H 0.453 -2.005 3.366", "H -1.695 -1.329 4.179", "H -2.032 -4.337 2.173", "H -4.734 -3.157 0.062", "H -4.844 -2.034 2.180", "H -5.164 0.388 -0.511", "H -2.599 2.706 0.576", "H -3.577 1.618 2.471", "H -2.490 0.804 -2.874", "H -3.134 -1.499 -2.914", "H 0.443 -1.301 -2.657", "H 0.774 -3.682 0.005", "H -1.130 -4.165 -1.355", "H 1.722 2.710 -2.164", "H 3.506 2.165 0.988", "H 4.690 3.177 0.995", "H 4.681 1.227 -0.463", "H 3.681 0.115 -0.748", "H 3.661 1.628 -2.343", "H 3.024 1.750 -3.758"], "the products' complex": ["O -0.735 -0.816 2.763", "Si -0.513 0.121 1.417", "O -1.095 1.602 1.554", "Si 1.806 0.072 1.039", "Si 2.577 -2.117 0.681", "Si 1.951 -3.002 -1.404", "Si 2.698 -1.567 -3.104", "Si 1.723 0.551 -2.832", "Si 2.425 1.428 -0.772", "Si -0.611 0.343 -2.951", "Si -1.457 -1.191 -1.379", "Si -0.370 -3.259 -1.633", "O -1.247 -0.678 0.166", "O -3.035 -0.383 4.177", "O -2.830 2.507 -0.254", "O 0.448 3.698 2.079", "O -2.869 2.207 3.399", "H -1.579 -0.706 3.272", "H -2.195 1.999 2.679", "H 2.517 0.598 2.243", "H 2.079 -3.010 1.765", "H 4.068 -2.148 0.741", "H 2.607 -4.334 -1.566", "H 4.183 -1.442 -3.051", "H 2.339 -2.128 -4.437", "H 2.185 1.455 -3.927", "H 3.909 1.565 -0.822", "H 1.865 2.799 -0.597", "H -0.975 -0.157 -4.309", "H -1.246 1.683 -2.781", "H -2.920 -1.354 -1.617", "H -0.657 -3.809 -2.989", "H -0.882 -4.234 -0.627", "H -3.111 0.577 3.932", "H -2.150 2.150 0.387", "H -2.382 2.512 -1.112", "H -0.111 2.896 1.864", "H 1.023 3.808 1.308", "H -3.634 2.575 2.932", "H -3.800 -0.812 3.764"]}, "run_times": ["search by a learned potential (OrbMol-v2) plus a model of solvation (40 atoms): 770 s on 32 vCPUs (Intel Xeon).", "convergence of saddles, with the descents to their ends, by B3LYP-D4 in C-PCM water, in PySCF, 2 runs (40 atoms): 2,778 to 3,300 s each on 32 vCPUs (AMD EPYC, Intel Xeon).", "relaxation of the lowest candidates by B3LYP-D4 in C-PCM water, in PySCF, 3 runs (40 atoms): 1,539 to 1,977 s each on 32 vCPUs (AMD EPYC, Intel Xeon).", "vibrations by B3LYP-D4 in C-PCM water, in PySCF, 17 runs (28 to 40 atoms): 949 to 1,556 s each on 32 vCPUs (AMD EPYC, Intel Xeon).", "search by a learned potential (OrbMol-v2) plus a model of solvation, 3 runs (12 to 29 atoms): 92 to 352 s each on 16 vCPUs (AMD EPYC).", "relaxation of the lowest candidates by B3LYP-D4 in C-PCM water, in PySCF, 2 runs (28 to 29 atoms): 405 to 953 s each on 16 vCPUs (AMD EPYC).", "relaxation of the lowest candidates by B3LYP-D4 in C-PCM water, in PySCF, 3 runs (3 to 12 atoms): 17 to 139 s each on 4 vCPUs (AMD EPYC).", "vibrations by B3LYP-D4 in C-PCM water, in PySCF, 3 runs (3 to 12 atoms): 7 to 170 s each on 4 vCPUs (AMD EPYC).", "search by a learned potential (OrbMol-v2) plus a model of solvation, 2 runs (3 to 4 atoms): 10 to 60 s each on 4 vCPUs (AMD EPYC).", "def2-TZVPD single points in PySCF, in four functionals in SMD water, and in ωB97M-V also in C-PCM and a vacuum, 5 runs (40 atoms): 1,093 to 2,113 s each on 16 vCPUs (AMD EPYC, Intel Xeon).", "def2-TZVPD single points in PySCF, in four functionals in SMD water, and in ωB97M-V also in C-PCM and a vacuum, 2 runs (28 to 29 atoms): 810 to 831 s each on 8 vCPUs (Intel Xeon).", "def2-TZVPD single points in PySCF, in four functionals in SMD water, and in ωB97M-V also in C-PCM and a vacuum, 3 runs (3 to 12 atoms): 18 to 158 s each on 4 vCPUs (AMD EPYC, Intel Xeon)."]}